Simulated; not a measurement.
{"formula": "MgAg6Zn", "space_group": "P4/mmm", "property": "Bader charges", "method": {"name": "r²SCAN, with Bader's analysis of the density", "program": "our DFT code", "known_error": "In our tests on over 100 crystals, our DFT code's and VASP's mean charges of an element differed by 0.01 e in the median, and by about 0.3 e at most, in perchlorates, where our DFT code's match a calculation with all the electrons."}, "notes": ["A Bader charge is not an oxidation state: in a salt it's usually smaller, and in an alloy it also counts how the atoms share the space.", "Our own script averages the atoms' charges, and gives any maximum of the density on a bond between two like atoms of a non-metal or metalloid to those atoms.", "Electrons between the atoms, as in an electride, count as an atom's unless the density has a maximum there."], "values": {"mean_charges_e": {"Mg": 1.57, "Ag": -0.31, "Zn": 0.31}, "mean_basin_volumes_Å3": {"Mg": 6.1, "Ag": 19.3, "Zn": 14.0}}, "structure": {"cell": {"a": 5.778, "c": 4.064}, "sites": [["Mg", "1a", 0, 0, 0], ["Ag", "2f", 0, 0.5, 0], ["Ag", "4k", 0.2535, 0.2535, 0.5], ["Zn", "1c", 0.5, 0.5, 0]], "relaxed_in": "r²SCAN", "starting_structure": "a calculated one from the Alexandria database"}, "ground_state": {"method": "r²SCAN", "program": "our DFT code", "energy_above_hull_meV_per_atom": 12, "magnetic_order": "none"}, "run_times": {"this_property": ["Our DFT code, r²SCAN single point with Bader charges (8 atoms, 648 k-points): 11 s on 4 vCPUs (AMD EPYC)."]}}